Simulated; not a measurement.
{"formula": "BaGeTe2", "space_group": "C2/c", "property": "lattice thermal conductivity", "of": {"temperature_K": 600}, "method": {"name": "the phonons' Boltzmann equation by relaxation times, with three-phonon and isotope scattering, and wave-like tunnelling between branches, on forces from r²SCAN+rVV10", "program": "The DFT code and phono3py 4.13, with our own scripts for the force constants", "known_error": "In our tests near 300 K, some in PBEsol, crystals that were too anharmonic for this method or had imaginary modes came out at 0.3 to 4 times the measured value."}, "notes": ["The crystal is taken as perfectly ordered, and any mixing of its elements on one kind of site, as in a solid solution, would usually lower the conductivity, and greatly if their masses differ widely.", "Wavevectors q are in the reciprocal axes of the conventional cell.", "The values leave out spin–orbit coupling.", "The remaining notes are on the crystal's structure and ground state.", "The gap in r²SCAN+rVV10 is typically 20 to 30% too narrow, by our tests."], "caution": "Some of these results are doubtful; see the notes after them.", "structure": {"cell": {"a": 9.055, "b": 10.294, "c": 7.645, "beta": 121.36}, "sites": [["Ba", "4e", 0, 0.1373, 0.25], ["Ge", "4e", 0, 0.5649, 0.25], ["Te", "8f", 0.223, 0.396, 0.2202]], "relaxed_in": "r²SCAN+rVV10", "starting_structure": "a calculated one from the Alexandria database"}, "values": {"conductivity_W_per_m_K": null}, "ground_state": {"method": "r²SCAN+rVV10", "program": "dft", "energy_above_hull_meV_per_atom": 141, "magnetic_order": "none"}, "notes_on_the_results": {"notes": ["The conductivity isn't settled, since the fitted force constants give imaginary phonons, among them one of 3i cm⁻¹ at q = (1/2, 1/2, 1/2) (in the Brillouin zone of C2/c), with 49% of its kinetic energy on Te, 40% on Ba and 11% on Ge, which may be the fit's error or a real instability.", "With the imaginary modes simply left out, phono3py gives 0.61 W/(m K) at 600 K, as a mean over directions, with principal values from 0.58 to 0.63. That is by relaxation times and tunnelling, and without four-phonon scattering. It may be far off, and counts as no value. In our test in DFT, five real crystals with modes of up to 110i cm⁻¹ came out at 0.3 to 1.9 times their measured conductivities.", "Its harmonic spectrum, by frozen waves, leaves it unsettled whether any mode is imaginary. The lowest came out at 3i cm⁻¹ at q = (1/2, 1/2, 1/2)."]}, "run_times": {"this_property": ["Drawing of randomly displaced supercells: 1 s on 4 vCPUs (Intel Xeon).", "r²SCAN+rVV10 single point, 142 runs: from 5 s (24 atoms, 9 k-points) to 43 s (40 atoms, 9 k-points) on 16 vCPUs, summing to 35 min.", "r²SCAN+rVV10 single point, 40 runs: from 23 s (24 atoms, 6 k-points) to 43 s (24 atoms, 2×2×2 k-mesh) on 4 vCPUs (Intel Xeon), summing to 20 min.", "r²SCAN DFPT permittivity and Born charges with their ground state (8 atoms, 48 k-points, 160-point k-mesh for the density and further k-points of its own for the field's response): 67 s on 16 vCPUs (Intel Xeon).", "phono3py, harmonic phonons, after a fit of force constants to given forces (8 atoms, 1,386 q-points): 42 s on 16 vCPUs (Intel Xeon).", "phono3py, phonon Boltzmann transport by relaxation times with three-phonon scattering, after a fit of force constants to given forces (8 atoms, 1,386 q-points): 4.3 min on 16 vCPUs (Intel Xeon).", "Together these used 12 vCPU-hours."]}}